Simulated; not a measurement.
{"fragment": "SiH3SiH2SiH2", "formula": "Si3H7", "face": "C54-TiSi₂(131)", "about": "Part of a network of reactions for the thermal atomic layer deposition of TiSi2 on itself. The slab was cut from the crystal at rev-vdW-DF2's lattice (a = 4.805, b = 8.267, c = 8.541 Å), and is 7.5 Å thick, with its lowest 50% of atoms held and Si and Ti outermost. In rev-vdW-DF2 its surface energy is 10% above that of the lowest face that was tried, (111), at chemical potentials midway between those of the film's equilibria with its two neighbouring solids. In rev-vdW-DF2's tests of this slab with Cl, CO and an adatom, a finer k-mesh than the energies' moved an energy of adsorption by up to 0.01 eV (0.8%), a wider cell (where the site was the same) by 0.008 eV (0.5%), and more held layers by 0.01 eV (0.7%), where the percentages are of those energies' mean size. By rev-vdW-DF2's static energies this ending would take up more Si even at the film's Si-poor limit, so a lone fragment here binds to a face that would probably be partly covered. The film is taken to be this form of the crystal, though it may grow in another, or be amorphous.", "method": "Plane-wave PAW DFT. rev-vdW-DF2 made the structures and vibrations, from starts that learned potentials proposed, and r²SCAN+rVV10, optB88-vdW and RPBE are single points on those structures. optB88-vdW is close kin to rev-vdW-DF2, so their agreement shows little, and RPBE has no dispersion, so it binds large fragments too weakly. A star marks what is adsorbed. Each fragment is alone in its cell on a clean face, where a film that grows is crowded and rough. Energies are electronic, with no zero-point energy unless they say so. The slab is Ti24Si48, with its lowest 36 atoms held, in a cell of 1.11 nm² by 25 Å, with a dipole correction. Its k-mesh is 2×2 shifted for structures and 3×3 shifted for energies, which are extrapolated from a Gaussian smearing of 0.2 eV. Each energy had a search for lower electronic states. rev-vdW-DF2's also tested for a magnet, and the other methods have spin only where it found one. Free molecules and solids were relaxed in rev-vdW-DF2 too, in cells and meshes of their own, and each method has one cutoff for them and the slab. Atoms count as bonded within 1.22 times the sum of their covalent radii plus 0.1 Å, and hollows of different stacking aren't told apart. Wavenumbers are with the slab held still, so by the reduced mass the stretch of a bond to one of its atoms is too low, by up to about half where that atom is much the lighter.", "search": "The learned potential PET-MAD relaxed 112 starts, which were made by docking it at random sites. It then tried 64 changes to the lowest. Another learned potential relaxed 144 more starts. DFT relaxed 6 of the proposed structures.", "known_errors": ["Against 9 binding energies of H, O and small molecules on Ru, Rh and Ir, derived from measurements, the mean absolute error was 0.33 eV (29% of the mean size) in rev-vdW-DF2, 0.49 (43%) in r²SCAN+rVV10, 0.33 (29%) in optB88-vdW and 0.29 (25%) in RPBE. In rev-vdW-DF2, all of them were too strong. RPBE's error is mostly that of NH₃ and two alkanes, which it binds too weakly or not at all. In rev-vdW-DF2, 7 differences between them of over 0.2 eV (0.61 on average) were 25% off, and 100% had the right sign. So rev-vdW-DF2 missed our pass mark (0.2 eV and 25%, with differences under 50% off and 85% right in sign). Trends between faces are barely tested. No measured case had a halogen, a precursor or a large ligand, or was on Mo or a compound.", "A random 75 early fragments were searched again, about three times as hard and from another seed. In rev-vdW-DF2 that found a state over 0.1 eV lower (3% of a mean formation energy) in 6 of them, by at most 0.8 eV. The larger ones among them had had about 50 to 65 starts on PET-MAD, where later ones have 112."], "first_starts_that_became_something_else_on_PET-MAD": {"SiH2SiH2* + SiH3*": 4, "SiH3SiHSiH2* + H*": 3, "SiH3SiH2* + SiH2*": 2, "SiH2SiH2SiH2* + H*": 1, "others": 2}, "formation_energy_eV": {"reaction": "3 SiH4(g) → SiH3SiH2SiH2* + 2.5 H2(g)", "rev-vdW-DF2": -2.44, "r²SCAN+rVV10": -2.5, "optB88-vdW": -2.12, "RPBE": -1.04, "range": "1.46 eV, 72% of their mean size (0.38 eV without RPBE)", "signs": "agree"}, "in_rev-vdW-DF2": {"bonded": "Si to 3 Si and 2 Ti; H to 1 Ti (×3); Si to 2 Ti; Si to 1 Ti", "bonds_to_the_slab_Å": {"Si1–Si(s)": [2.49, 2.51, 2.52], "Si1–Ti(s)": [2.7, 2.89], "H3–Ti(s)": [1.86], "Si4–Ti(s)": [2.57, 2.66], "H6–Ti(s)": [2.0], "Si7–Ti(s)": [2.82], "H9–Ti(s)": [1.98]}, "own_bonds_Å": {"Si1–H2": 1.5, "Si1–H3": 1.7, "Si4–H5": 1.5, "Si4–H6": 1.59, "Si4–Si7": 2.33, "Si7–H8": 1.49, "Si7–H9": 1.57, "Si7–H10": 1.49}, "bader_charge_e": -0.82, "bader_charges_e": {"Si1": 0.9, "Si4": 0.98, "Si7": 1.69}, "work_function_eV": {"clean": 4.38, "with_it": 4.51}, "d_band_centre_of_the_bonded_atoms_when_clean_eV": 1.04, "largest_move_of_a_slab_atom_Å": 0.21, "wavenumbers_cm-1": "88 104 160 184 200 225 245 271 327 402 421 443 491 502 558 602 659 680 772 887 956 1143 1152 1375 1563 1723 2061 2090 2132 2149", "poses_and_their_eV_above_it_on_the_structures_mesh": [["Si to 3 Si and 2 Ti; H to 1 Ti (×3); Si to 2 Ti; Si to 1 Ti", 0.0], ["Si to 1 Si and 1 Ti; Si to 1 Si and 2 Ti; H to 1 Ti (×2); Si to 1 Ti", 0.2], ["Si to 1 Si and 1 Ti; H to 1 Ti (×4); Si to 1 Ti; Si to 1 Si and 2 Ti", 0.35], ["Si to 1 Si and 2 Ti (×2); H to 1 Ti (×3)", 0.48], ["Si to 2 Si and 2 Ti; H to 1 Ti (×4); Si to 1 Si and 2 Ti", 0.64]], "structure_Å": "Si1 0.00 0.00 1.20; H2 -0.29 0.49 2.60; H3 -0.52 -1.55 1.65; Si4 2.69 -1.07 1.75; H5 1.84 -1.80 2.74; H6 3.95 -2.00 1.42; Si7 3.31 0.95 2.73; H8 2.40 1.28 3.87; H9 2.89 2.01 1.65; H10 4.72 1.34 3.04; Si(s) 1.07 -1.03 -0.80; Si(s) -1.79 0.25 -0.55; Si(s) -0.06 2.17 -0.05; Ti(s) -1.08 -2.15 -0.03; Ti(s) 2.47 0.95 0.03; Ti(s) 3.49 -1.96 -0.53"}, "notes_on_the_results": {"doubts": ["It is 0.20 eV higher in rev-vdW-DF2 in the lowest pose found with no bond past the usual limit."]}, "run_times": ["a search for a fragment's poses with the learned potential PET-MAD (82 atoms): 600 s on 16 vCPUs (Intel Xeon).", "relaxations with a learned potential, and not DFT (82 atoms): 26 s on one shared H100.", "rev-vdW-DF2 relaxation of a slab, 7 runs (72 to 82 atoms): 31 to 165 s each on 16 vCPUs (AMD EPYC, Intel Xeon).", "rev-vdW-DF2 single point on a slab, with a search for lower electronic states, 3 runs (72 to 82 atoms): 14 to 344 s each on 16 vCPUs (AMD EPYC).", "r²SCAN+rVV10 single point on a slab, with a search for lower electronic states, 2 runs (72 to 82 atoms): 104 to 134 s each on 16 vCPUs (AMD EPYC).", "optB88-vdW single point on a slab, with a search for lower electronic states, 2 runs (72 to 82 atoms): 26 to 31 s each on 16 vCPUs (AMD EPYC).", "RPBE single point on a slab, with a search for lower electronic states, 2 runs (72 to 82 atoms): 24 to 40 s each on 16 vCPUs (AMD EPYC, Intel Xeon).", "rev-vdW-DF2 force constants of an adsorbate by finite differences in the DFT code, 2 runs (82 atoms): 268 to 307 s each on 16 vCPUs (AMD EPYC, Intel Xeon)."]}